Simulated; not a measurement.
{"material": "amorphous SiO₂/largely crystalline HfO₂ with an oxide layer of 75% Ti and 25% V", "family": "dipole layers between amorphous silica and largely crystalline hafnia", "design": {"dopant": "V", "codopant": "Ti", "share": 75}, "added_cations_1e14_per_cm2": {"Ti": 5.44, "V": 1.81}, "method": "Learned potentials made this structure. NEP89 quenched the two films, and PET-MAD relaxed them, and then, with every mass set to 25 u, melted the middle of the stack at 5000 K, held it at 3200 K for 4.5 ps, cooled it to 1400 K in 9 ps and then to 100 K, and relaxed it. r²SCAN at 500 eV (PAW, Γ point, dipole correction) then relaxed it for up to 12 steps, towards 0.12 eV/Å. Atoms tagged 0 stayed where the potentials put them, and those tagged 2 moved as one body. The undoped stacks' and crystalline oxides' values were calculated beforehand in the DFT code, with the same PAW files. A threshold shift is the vacuum step of a blank, which is the same stack with a layer of HfO₂, less this stack's.", "check_against_measurements": "This method missed its check: for six elements, differences between mean shifts were 0.32 V off, where 0.25 was allowed and predicting no change gives 0.44. That supports a large change's direction, and not its size. The other quantities are unchecked. Measured with Ti alone, in other stacks: about +0.25 V for 1 nm of its oxide (Maeng et al., Applied Physics Letters 96, 082905, 2010). No measured shift was compared for V.", "limits": "There is no silicon channel, gate metal or fixed charge, and the layer was put at the interface by hand. The potentials have no explicit long-range electrostatics. PET-MAD's energies favour large dipoles more than r²SCAN's do, so it probably exaggerates differences between layers. The slab's free faces can set its gap. The melt's height is fixed by an assumed volume for each oxide, which the added thickness mostly repeats.", "note": "This is one small glass. Its step scatters from glass to glass by 0.6 to 1.2 V, depending on the layer, so only the mean of many is a prediction. A state's shares are as the DFT code divides it among the atoms, and another division would give other shares.", "zero_of_the_shifts": "The blank only adds HfO₂ to HfO₂, which should shift nothing, yet its vacuum step lies 0.26 ± 0.05 V from that of the stack with no layer, for an unknown cause. So the zero of these shifts is unsure by about that much, and those from the blank were mostly more negative than the measured ones. This layer's mean shift is negative from the blank and positive from the stack with no layer, so the calculation doesn't show which way it moves a threshold.", "threshold_shift_of_all_cells_V": {"mean": -0.18, "standard_error": 0.066, "cells": 126, "mean_from_the_stack_with_no_layer": 0.095}, "r2SCAN": {"vacuum_step_hafnia_less_silica_eV": -0.948, "slab_gap_eV": 2.72, "highest_filled_state_shares": {"Si": 0.0, "O": 0.94, "Hf": 0.05, "Ti": 0.0, "V": 0.0}, "lowest_empty_state_shares": {"Si": 0.01, "O": 0.29, "Hf": 0.03, "Ti": 0.02, "V": 0.66}, "threshold_shift_V": -0.657, "largest_force_left_eV_per_angstrom": 0.11, "dopants": {"Ti": {"effective_coordination_number": 4.3, "oxygen_bond_angstrom": 1.877, "share_of_its_oxygens_on_Si": 0.18, "share_of_its_oxygens_on_Hf": 0.73}, "V": {"effective_coordination_number": 3.95, "oxygen_bond_angstrom": 1.718, "share_of_its_oxygens_on_Si": 0.12, "share_of_its_oxygens_on_Hf": 0.75}}, "Si_O_Si_bridges": 44, "oxygens_on_one_Si": 7, "O_O_bonds": 0}, "structure_from_the_learned_potentials": {"cell_angstrom": [10.5, 10.5, 29.0], "elements": "Si Si O O Si O O Si O Si Si Si O O O O Si Si O O O O Si O O O O O Si O Si O O O O O Si O Si O Si O O O O O O O O O Si O Si Si Si Si O Si O O O O O Si Si O O O O O O Si O Hf O Hf O O O O O O O O O Hf O Hf Hf O O O O O O Hf Hf O Hf Hf O O O O O O Hf Hf O Hf Hf Hf O O Hf O Hf O O Hf O Hf O O Hf Hf O Hf O O O O O O Hf O O O O Hf O Hf O O Ti O Ti O O O O O O O O V Ti Ti Ti O Ti O O V O O O O O", "tags": "0110000100011010001011010101101001010110101110000001011100011110110101012221211111212112122112121111211222211121222122222222121122211122112211111111111111111111111111111", "positions_angstrom": [[4.136, 7.156, 6.316], [6.436, 9.769, 11.82], [7.704, 2.118, 10.812], [8.192, 3.64, 8.634], [0.783, 10.255, 5.968], [3.46, 0.611, 9.0], [5.888, 6.121, 8.534], [3.312, 7.85, 11.511], [10.328, 5.417, 7.912], [1.398, 2.364, 6.461], [1.23, 7.497, 5.887], [4.875, 8.48, 14.017], [0.509, 9.906, 12.322], [1.045, 3.868, 6.037], [2.771, 4.283, 10.57], [9.166, 0.664, 8.833], [3.33, 0.616, 7.392], [4.938, 7.411, 8.931], [3.707, 8.571, 12.904], [4.761, 0.127, 6.853], [4.803, 9.734, 15.05], [6.946, 5.986, 12.947], [5.347, 4.935, 7.512], [2.864, 0.72, 11.563], [4.253, 4.158, 8.421], [6.193, 8.64, 13.001], [7.31, 9.97, 7.069], [1.139, 6.282, 9.905], [8.79, 8.08, 10.683], [4.71, 5.647, 6.196], [8.569, 3.329, 10.155], [0.608, 2.029, 7.842], [0.932, 1.259, 5.332], [0.894, 0.425, 9.957], [3.703, 7.352, 7.874], [2.683, 6.458, 11.965], [5.804, 9.42, 7.137], [4.63, 2.365, 10.442], [6.783, 4.712, 12.019], [8.168, 1.87, 6.687], [10.49, 1.504, 9.232], [9.794, 10.191, 6.564], [1.456, 1.137, 14.146], [5.199, 10.256, 10.897], [7.493, 6.902, 15.526], [0.265, 6.257, 5.443], [1.03, 7.616, 7.516], [5.348, 8.243, 6.069], [2.071, 10.156, 6.986], [5.714, 8.797, 8.641], [7.937, 3.423, 7.06], [10.114, 2.802, 10.145], [8.584, 0.428, 7.311], [1.61, 10.228, 11.22], [4.289, 3.915, 10.106], [1.748, 5.423, 11.148], [6.418, 3.913, 6.884], [10.377, 4.962, 6.35], [2.784, 7.264, 5.459], [4.519, 7.452, 10.481], [9.124, 7.266, 11.94], [8.139, 4.594, 11.069], [5.455, 4.659, 11.019], [0.256, 6.779, 8.681], [4.065, 0.864, 10.48], [7.62, 9.159, 10.796], [2.973, 2.084, 6.763], [9.498, 7.734, 9.295], [0.846, 8.879, 5.116], [6.806, 3.265, 12.987], [8.918, 4.305, 6.106], [7.664, 1.935, 12.428], [3.504, 0.374, 23.82], [10.124, 7.372, 22.356], [5.99, 2.122, 22.056], [8.69, 2.062, 19.744], [5.987, 5.621, 22.063], [2.308, 5.797, 17.467], [10.032, 7.369, 16.927], [9.117, 1.744, 13.073], [7.385, 7.946, 19.588], [10.05, 0.445, 15.899], [0.738, 9.12, 22.064], [5.359, 4.844, 19.774], [0.736, 5.623, 22.069], [5.895, 2.71, 15.24], [7.709, 3.852, 19.919], [2.211, 2.123, 23.448], [1.582, 2.308, 20.061], [8.752, 3.871, 23.824], [8.713, 2.127, 21.86], [2.438, 2.934, 16.142], [2.645, 0.162, 16.453], [3.466, 2.129, 21.864], [9.441, 9.926, 17.994], [10.123, 3.872, 22.353], [1.251, 3.933, 17.427], [2.287, 7.154, 19.821], [0.8, 0.142, 17.563], [8.939, 9.197, 19.783], [5.988, 9.121, 22.061], [2.092, 6.202, 14.772], [10.307, 3.329, 20.255], [3.464, 9.12, 21.867], [3.502, 3.871, 23.822], [8.71, 5.621, 21.868], [2.21, 5.621, 23.453], [3.05, 9.155, 19.738], [9.646, 6.203, 14.344], [9.157, 5.74, 16.432], [2.209, 9.12, 23.451], [10.066, 0.218, 13.897], [8.752, 0.374, 23.814], [8.751, 7.372, 23.826], [7.459, 9.12, 23.449], [7.125, 4.258, 15.832], [10.127, 0.372, 22.347], [6.311, 3.87, 23.874], [3.461, 5.621, 21.866], [7.46, 2.123, 23.444], [3.501, 7.371, 23.821], [4.876, 0.372, 22.35], [6.313, 0.374, 23.874], [1.061, 3.87, 23.88], [3.73, 5.886, 19.215], [7.458, 5.62, 23.451], [4.783, 7.15, 14.938], [0.663, 6.99, 18.529], [1.064, 0.373, 23.874], [1.061, 7.374, 23.884], [6.31, 7.372, 23.876], [2.496, 3.904, 19.248], [10.067, 0.526, 20.297], [7.309, 1.354, 15.304], [4.873, 3.871, 22.349], [8.713, 9.118, 21.866], [1.498, 8.873, 18.217], [4.682, 10.497, 20.256], [0.739, 2.124, 22.061], [4.873, 7.37, 22.35], [4.733, 6.383, 17.466], [6.037, 9.413, 19.226], [7.485, 0.222, 19.908], [2.035, 3.729, 13.694], [3.558, 6.007, 15.888], [4.254, 9.373, 17.995], [0.805, 5.178, 14.053], [0.141, 4.391, 15.701], [4.721, 7.658, 20.056], [6.863, 0.562, 12.655], [4.256, 2.141, 14.156], [0.688, 2.117, 18.168], [4.66, 4.619, 15.608], [8.269, 1.941, 17.802], [2.121, 0.476, 19.474], [2.565, 2.373, 14.513], [8.302, 7.296, 13.751], [6.26, 5.801, 16.328], [7.076, 5.44, 19.716], [8.882, 9.009, 13.995], [8.132, 0.512, 16.764], [10.085, 7.533, 20.135], [7.411, 5.726, 17.88], [4.306, 10.465, 16.58], [6.72, 9.995, 17.378], [10.252, 5.133, 18.136], [0.581, 5.052, 12.184], [4.944, 1.537, 16.707], [2.287, 8.824, 10.727]]}, "structure_after_r2SCAN": {"cell_angstrom": [10.5, 10.5, 29.0], "elements": "Si Si O O Si O O Si O Si Si Si O O O O Si Si O O O O Si O O O O O Si O Si O O O O O Si O Si O Si O O O O O O O O O Si O Si Si Si Si O Si O O O O O Si Si O O O O O O Si O Hf O Hf O O O O O O O O O Hf O Hf Hf O O O O O O Hf Hf O Hf Hf O O O O O O Hf Hf O Hf Hf Hf O O Hf O Hf O O Hf O Hf O O Hf Hf O Hf O O O O O O Hf O O O O Hf O Hf O O Ti O Ti O O O O O O O O V Ti Ti Ti O Ti O O V O O O O O", "tags": "0110000100011010001011010101101001010110101110000001011100011110110101012221211111212112122112121111211222211121222122222222121122211122112211111111111111111111111111111", "positions_angstrom": [[4.136, 7.156, 6.316], [6.442, 9.736, 11.767], [7.684, 2.086, 10.756], [8.192, 3.64, 8.634], [0.783, 10.255, 5.968], [3.46, 0.611, 9.0], [5.888, 6.121, 8.534], [3.285, 7.806, 11.463], [10.328, 5.417, 7.912], [1.398, 2.364, 6.461], [1.23, 7.497, 5.887], [4.862, 8.453, 13.915], [0.457, 9.784, 12.164], [1.045, 3.868, 6.037], [2.768, 4.252, 10.546], [9.166, 0.664, 8.833], [3.33, 0.616, 7.392], [4.938, 7.411, 8.931], [3.664, 8.564, 12.838], [4.761, 0.127, 6.853], [4.864, 9.746, 14.89], [6.911, 5.924, 12.949], [5.347, 4.935, 7.512], [2.849, 0.652, 11.54], [4.253, 4.158, 8.421], [6.179, 8.573, 12.903], [7.31, 9.97, 7.069], [1.179, 6.276, 9.865], [8.81, 8.087, 10.67], [4.71, 5.647, 6.196], [8.571, 3.303, 10.146], [0.608, 2.029, 7.842], [0.932, 1.259, 5.332], [0.925, 0.41, 9.888], [3.703, 7.352, 7.874], [2.65, 6.425, 11.939], [5.804, 9.42, 7.137], [4.619, 2.345, 10.45], [6.776, 4.673, 11.994], [8.168, 1.87, 6.687], [10.493, 1.498, 9.225], [9.794, 10.191, 6.564], [1.484, 1.03, 13.975], [5.202, 10.241, 10.866], [7.475, 6.841, 15.469], [0.265, 6.257, 5.443], [1.03, 7.616, 7.516], [5.348, 8.243, 6.069], [2.071, 10.156, 6.986], [5.714, 8.797, 8.641], [7.937, 3.423, 7.06], [10.118, 2.786, 10.144], [8.584, 0.428, 7.311], [1.613, 10.164, 11.133], [4.288, 3.89, 10.098], [1.736, 5.384, 11.104], [6.418, 3.913, 6.884], [10.377, 4.962, 6.35], [2.784, 7.264, 5.459], [4.526, 7.412, 10.478], [9.049, 7.183, 11.879], [8.137, 4.555, 11.068], [5.454, 4.636, 10.997], [0.256, 6.779, 8.681], [4.062, 0.843, 10.479], [7.644, 9.168, 10.752], [2.973, 2.084, 6.763], [9.526, 7.744, 9.285], [0.846, 8.879, 5.116], [6.809, 3.206, 12.938], [8.918, 4.305, 6.106], [7.679, 1.884, 12.371], [3.578, 0.276, 23.564], [10.197, 7.274, 22.1], [6.064, 2.025, 21.8], [8.76, 1.95, 19.506], [6.061, 5.524, 21.807], [2.322, 5.677, 17.32], [9.988, 7.231, 16.755], [9.164, 1.714, 12.942], [7.436, 7.925, 19.309], [10.118, 0.394, 15.723], [0.812, 9.022, 21.808], [5.301, 4.573, 19.677], [0.81, 5.525, 21.813], [5.95, 2.678, 15.078], [7.707, 3.687, 19.792], [2.284, 2.025, 23.192], [1.652, 2.151, 19.842], [8.826, 3.773, 23.569], [8.787, 2.03, 21.604], [2.485, 2.922, 15.911], [2.698, 0.168, 16.25], [3.54, 2.031, 21.608], [9.499, 9.833, 17.759], [10.197, 3.774, 22.097], [1.272, 3.816, 17.244], [2.315, 7.054, 19.636], [0.866, 0.013, 17.381], [9.007, 9.085, 19.538], [6.062, 9.023, 21.805], [2.062, 6.031, 14.68], [10.382, 3.22, 20.0], [3.538, 9.022, 21.611], [3.575, 3.774, 23.566], [8.784, 5.523, 21.612], [2.283, 5.523, 23.197], [3.124, 9.012, 19.5], [9.618, 6.086, 14.253], [9.131, 5.558, 16.309], [2.283, 9.022, 23.195], [10.079, 0.158, 13.754], [8.826, 0.277, 23.559], [8.824, 7.274, 23.57], [7.532, 9.022, 23.193], [7.204, 4.198, 15.711], [10.2, 0.274, 22.092], [6.385, 3.773, 23.618], [3.535, 5.523, 21.61], [7.534, 2.025, 23.189], [3.574, 7.273, 23.565], [4.95, 0.275, 22.094], [6.387, 0.276, 23.618], [1.135, 3.772, 23.624], [3.705, 5.708, 19.114], [7.532, 5.523, 23.195], [4.727, 7.141, 14.849], [0.709, 6.883, 18.278], [1.137, 0.275, 23.618], [1.134, 7.276, 23.628], [6.384, 7.274, 23.621], [2.534, 3.785, 19.061], [10.169, 0.44, 20.034], [7.377, 1.34, 15.106], [4.946, 3.774, 22.093], [8.786, 9.02, 21.61], [1.604, 8.722, 17.921], [4.743, 10.401, 20.015], [0.812, 2.026, 21.805], [4.947, 7.272, 22.094], [4.733, 6.206, 17.346], [6.12, 9.38, 18.972], [7.566, 0.158, 19.67], [2.025, 3.62, 13.46], [3.57, 5.907, 15.745], [4.322, 9.304, 17.752], [0.77, 5.03, 13.936], [0.094, 4.205, 15.535], [4.782, 7.503, 19.85], [6.893, 0.508, 12.611], [4.292, 2.084, 13.984], [0.788, 1.99, 17.945], [4.73, 4.569, 15.415], [8.36, 1.913, 17.565], [2.18, 0.309, 19.251], [2.596, 2.289, 14.306], [8.297, 7.229, 13.717], [6.266, 5.708, 16.244], [7.007, 5.23, 19.618], [8.889, 8.947, 13.91], [8.202, 0.469, 16.548], [10.156, 7.447, 19.892], [7.39, 5.582, 17.802], [4.352, 10.468, 16.41], [6.772, 9.982, 17.135], [10.282, 5.011, 17.954], [0.52, 4.993, 12.068], [5.008, 1.536, 16.571], [2.302, 8.776, 10.622]]}, "run_times": ["melt and quench of 2 cells with the learned potential PET-MAD, 64 runs (169 atoms): 1,965 to 6,290 s each on 4 vCPUs (AMD EPYC, Intel Xeon).", "r²SCAN relaxation, 128 runs (169 atoms): 113 to 1,026 s each on 16 vCPUs (AMD EPYC, Intel Xeon).", "HSE06 single point, 4 runs (169 atoms): 698 to 1,092 s each on 16 vCPUs (AMD EPYC, Intel Xeon)."]}